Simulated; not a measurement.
{"material": "amorphous SiO₂/largely crystalline HfO₂ with an oxide layer of U, at 10.9×10¹⁴ cations/cm²", "family": "thinner and thicker dipole layers between amorphous silica and largely crystalline hafnia", "design": {"dopant": "U", "codopant": null, "share": 50, "cations": 12}, "added_cations_1e14_per_cm2": {"U": 10.88}, "method": "Learned potentials made this structure. NEP89 quenched the two films, and PET-MAD relaxed them, and then, with every mass set to 25 u, melted the middle of the stack at 5000 K, held it at 3200 K for 4.5 ps, cooled it to 1400 K in 9 ps and then to 100 K, and relaxed it. r²SCAN at 500 eV (PAW, Γ point, dipole correction) then relaxed it for up to 12 steps, towards 0.12 eV/Å. Atoms tagged 0 stayed where the potentials put them, and those tagged 2 moved as one body. The undoped stacks' and crystalline oxides' values were calculated beforehand in the DFT code, with the same PAW files. A threshold shift is the vacuum step of a blank, which is the same stack with a layer of HfO₂, less this stack's. The blank's layer has as many cations as this one. What HSE06 adds to the blank is taken from a blank with eight. No cell was tested for whether bonds still join the silica to the hafnia.", "check_against_measurements": "At this dose the method failed its check. With La, Al and Y, mean shifts from the blank were 0.37 V off, where predicting no shift gives 0.29, though the three came out in the measured order. From the stack with no layer, which wasn't the check's zero, they were 0.20 V off. The measured values were interpolated or scaled from other doses, and the other elements and quantities are unchecked at this one. No measured shift was compared for U.", "limits": "There is no silicon channel, gate metal or fixed charge, and the layer was put at the interface by hand. The potentials have no explicit long-range electrostatics. PET-MAD's energies favour large dipoles more than r²SCAN's do, so it probably exaggerates differences between layers. The slab's free faces can set its gap. The melt's height is fixed by an assumed volume for each oxide, which the added thickness mostly repeats.", "note": "This is one small glass. Its step scatters from glass to glass by 0.6 to 1.2 V, depending on the layer, so only the mean of many is a prediction. A state's shares are as the DFT code divides it among the atoms, and another division would give other shares.", "zero_of_the_shifts": "The blank only adds HfO₂ to HfO₂, which should shift nothing, yet its vacuum step lies 0.41 ± 0.05 V from that of the stack with no layer, for an unknown cause. So the zero of these shifts is unsure by about that much, and those from the blank were mostly more negative than the measured ones. This layer's mean shift is negative from the blank and positive from the stack with no layer, so the calculation doesn't show which way it moves a threshold.", "threshold_shift_of_all_cells_V": {"mean": -0.301, "standard_error": 0.068, "cells": 117, "mean_from_the_stack_with_no_layer": 0.096}, "r2SCAN": {"vacuum_step_hafnia_less_silica_eV": -1.25, "slab_gap_eV": 1.315, "highest_filled_state_shares": {"O": 0.93, "Si": 0.0, "Hf": 0.06, "U": 0.0}, "lowest_empty_state_shares": {"O": 0.1, "Si": 0.0, "Hf": 0.0, "U": 0.9}, "threshold_shift_V": -0.358, "largest_force_left_eV_per_angstrom": 0.08, "dopants": {"U": {"effective_coordination_number": 4.2, "oxygen_bond_angstrom": 1.984, "share_of_its_oxygens_on_Si": 0.24, "share_of_its_oxygens_on_Hf": 0.22}}, "Si_O_Si_bridges": 41, "oxygens_on_one_Si": 14, "O_O_bonds": 0}, "structure_from_the_learned_potentials": {"cell_angstrom": [10.5, 10.5, 33.0], "elements": "O Si O O O O Si O O O Si O O O Si O O Si O Si O Si O O O Si O Si Si O Si Si O O O O Si O O O O O Si O O O O O Si Si Si Si O O O O O O O O Si O O Si Si Si O O Si O Si O Hf O O O Hf Hf Hf O O O Hf Hf O O O Hf Hf O O Hf O O O O Hf O O Hf Hf Hf O O O O O O Hf O Hf O O O O O Hf O Hf Hf O Hf O Hf O O O O O O Hf O Hf O O O O O Hf Hf O O O O O O O U O O O O O U O O U O O O O O O O O O U O O O O U O U U O U O O O O O O O O U O U O U U O", "tags": "101011110110010110111010100010111101110000100001001010100100000101101100222222211122122112121111122112221122211121212121212121212211221212111211111111111111111111111111111111111111111111111111", "positions_angstrom": [[4.503, 7.366, 13.398], [9.276, 6.598, 8.936], [2.861, 8.68, 11.474], [2.996, 5.014, 5.219], [9.424, 1.305, 10.404], [7.277, 10.444, 11.111], [8.419, 6.639, 11.934], [1.095, 10.441, 10.959], [1.563, 6.036, 6.95], [8.73, 6.244, 10.399], [0.265, 1.28, 11.289], [9.256, 2.443, 7.504], [2.486, 1.594, 8.944], [7.567, 8.0, 12.046], [8.118, 1.306, 7.393], [4.57, 9.377, 20.51], [9.106, 3.082, 13.763], [5.619, 5.34, 8.49], [4.665, 1.227, 11.447], [3.843, 8.556, 10.202], [0.04, 1.205, 12.872], [3.418, 9.474, 7.473], [4.228, 7.672, 22.458], [8.483, 7.932, 8.418], [8.938, 3.916, 18.215], [4.455, 5.193, 5.922], [5.246, 6.572, 5.56], [1.819, 4.564, 6.287], [1.994, 4.619, 20.181], [4.248, 5.209, 7.58], [0.334, 7.539, 13.699], [1.868, 2.988, 9.649], [2.868, 4.25, 9.832], [9.82, 6.742, 12.715], [0.328, 7.123, 8.883], [3.486, 7.014, 9.72], [1.849, 9.706, 12.188], [2.757, 0.163, 13.128], [0.644, 3.569, 8.791], [4.739, 2.2, 7.636], [10.146, 8.079, 6.508], [4.772, 8.794, 6.897], [6.497, 9.182, 11.757], [6.522, 4.073, 7.971], [7.016, 1.912, 6.359], [3.622, 9.763, 9.076], [6.17, 6.789, 8.018], [4.586, 1.036, 15.15], [5.922, 2.996, 6.88], [5.887, 7.631, 6.645], [7.785, 1.313, 10.388], [8.675, 8.676, 6.992], [8.049, 9.18, 19.784], [8.685, 10.321, 7.041], [1.234, 2.553, 11.058], [0.257, 4.085, 6.184], [2.465, 3.141, 6.808], [10.221, 1.273, 17.694], [2.119, 8.528, 7.326], [7.323, 1.287, 8.807], [10.026, 3.853, 7.637], [3.101, 0.407, 6.74], [5.366, 3.873, 5.62], [3.68, 5.528, 10.414], [0.922, 7.451, 7.389], [3.269, 6.309, 13.409], [6.958, 7.555, 15.366], [9.201, 5.213, 8.037], [9.95, 1.768, 14.238], [5.26, 5.228, 10.058], [3.167, 1.871, 7.488], [7.318, 8.254, 6.154], [9.626, 2.432, 26.251], [8.271, 9.435, 27.712], [3.021, 5.931, 27.722], [8.271, 5.931, 27.713], [9.639, 5.93, 26.244], [6.97, 4.179, 27.351], [9.639, 9.433, 26.243], [9.384, 5.963, 24.082], [2.778, 2.826, 13.919], [2.801, 9.085, 18.231], [1.724, 7.681, 27.352], [6.976, 7.682, 27.343], [9.667, 4.128, 22.255], [8.213, 0.695, 25.761], [5.821, 2.434, 27.78], [8.049, 0.575, 23.654], [8.148, 4.122, 23.677], [2.963, 4.174, 25.77], [5.008, 3.907, 16.634], [1.716, 0.683, 27.359], [4.648, 6.771, 17.27], [3.147, 0.883, 19.235], [3.448, 4.957, 19.558], [9.289, 9.415, 24.152], [5.363, 9.494, 22.444], [0.569, 2.432, 27.781], [5.492, 4.179, 25.967], [5.451, 2.33, 22.562], [2.856, 4.178, 23.545], [4.387, 5.932, 26.249], [0.243, 4.179, 25.968], [5.831, 5.937, 27.771], [8.367, 9.652, 17.156], [6.822, 1.671, 13.686], [2.975, 7.684, 25.767], [5.491, 0.686, 25.967], [4.374, 2.433, 26.258], [1.607, 9.458, 23.957], [0.197, 2.265, 22.332], [4.128, 9.537, 24.121], [5.832, 9.43, 27.773], [1.879, 3.794, 21.628], [5.502, 7.683, 25.955], [0.304, 9.938, 19.677], [6.97, 0.684, 27.35], [5.842, 6.243, 20.396], [4.386, 9.433, 26.251], [8.14, 7.8, 23.638], [3.012, 2.434, 27.74], [2.634, 7.824, 23.683], [8.214, 4.173, 25.762], [10.451, 5.997, 22.059], [0.58, 5.935, 27.775], [6.12, 3.902, 19.124], [3.02, 9.435, 27.723], [4.117, 2.474, 24.116], [0.243, 0.686, 25.968], [2.962, 0.695, 25.772], [5.338, 6.049, 22.392], [6.734, 7.858, 22.006], [1.718, 4.179, 27.358], [8.263, 2.434, 27.73], [1.603, 6.055, 23.287], [0.253, 7.682, 25.958], [1.256, 3.653, 19.059], [8.226, 7.684, 25.758], [2.616, 0.658, 23.684], [7.666, 7.292, 20.256], [2.08, 8.568, 21.505], [0.579, 9.429, 27.774], [4.065, 5.82, 24.144], [7.648, 1.58, 19.568], [3.334, 5.555, 11.982], [9.71, 7.295, 17.649], [7.725, 4.936, 15.615], [4.638, 1.091, 13.222], [10.363, 4.854, 16.324], [7.551, 5.404, 12.577], [1.262, 9.862, 16.054], [6.822, 9.4, 23.933], [7.33, 2.627, 11.212], [10.003, 9.666, 16.46], [0.511, 2.39, 15.303], [9.294, 0.711, 22.05], [3.748, 3.47, 15.317], [9.24, 7.572, 21.894], [4.494, 4.169, 22.211], [7.147, 3.568, 21.681], [6.597, 0.666, 22.135], [5.809, 9.628, 13.19], [7.23, 6.409, 18.272], [3.714, 5.471, 14.717], [9.258, 0.536, 15.0], [1.586, 2.509, 23.839], [3.5, 10.44, 17.058], [5.209, 3.52, 13.456], [1.091, 5.927, 20.44], [8.79, 5.621, 20.386], [10.037, 7.767, 15.098], [8.788, 6.055, 16.633], [2.263, 4.154, 16.674], [8.196, 3.685, 19.957], [7.198, 3.489, 13.203], [0.718, 8.979, 13.08], [5.254, 8.18, 15.185], [3.55, 8.893, 15.268], [5.379, 8.64, 10.711], [9.93, 2.37, 20.303], [5.275, 9.564, 16.93], [9.407, 2.348, 24.068], [6.918, 5.772, 23.552], [2.628, 1.638, 16.754], [1.524, 0.807, 21.873], [5.227, 5.437, 18.424], [6.856, 2.481, 23.963], [0.683, 3.044, 17.221], [4.071, 0.75, 22.211], [9.17, 0.385, 19.818], [2.643, 9.969, 20.394], [1.742, 6.739, 13.73]]}, "structure_after_r2SCAN": {"cell_angstrom": [10.5, 10.5, 33.0], "elements": "O Si O O O O Si O O O Si O O O Si O O Si O Si O Si O O O Si O Si Si O Si Si O O O O Si O O O O O Si O O O O O Si Si Si Si O O O O O O O O Si O O Si Si Si O O Si O Si O Hf O O O Hf Hf Hf O O O Hf Hf O O O Hf Hf O O Hf O O O O Hf O O Hf Hf Hf O O O O O O Hf O Hf O O O O O Hf O Hf Hf O Hf O Hf O O O O O O Hf O Hf O O O O O Hf Hf O O O O O O O U O O O O O U O O U O O O O O O O O O U O O O O U O U U O U O O O O O O O O U O U O U U O", "tags": "101011110110010110111010100010111101110000100001001010100100000101101100222222211122122112121111122112221122211121212121212121212211221212111211111111111111111111111111111111111111111111111111", "positions_angstrom": [[4.417, 7.4, 13.439], [9.276, 6.598, 8.936], [2.759, 8.647, 11.421], [2.996, 5.014, 5.219], [9.368, 1.348, 10.408], [7.213, 10.46, 11.12], [8.331, 6.635, 11.93], [1.007, 10.453, 10.933], [1.563, 6.036, 6.95], [8.723, 6.271, 10.406], [0.206, 1.304, 11.285], [9.256, 2.443, 7.504], [2.486, 1.594, 8.944], [7.503, 8.011, 12.053], [8.118, 1.306, 7.393], [4.522, 9.213, 20.457], [8.938, 3.057, 13.868], [5.619, 5.34, 8.49], [4.576, 1.229, 11.43], [3.8, 8.547, 10.19], [-0.078, 1.235, 12.859], [3.418, 9.474, 7.473], [4.232, 7.535, 22.437], [8.483, 7.932, 8.418], [8.928, 3.92, 18.214], [4.455, 5.193, 5.922], [5.246, 6.572, 5.56], [1.819, 4.564, 6.287], [1.97, 4.48, 20.138], [4.248, 5.209, 7.58], [0.245, 7.54, 13.686], [1.86, 2.978, 9.648], [2.87, 4.232, 9.835], [9.688, 6.698, 12.794], [0.328, 7.123, 8.883], [3.468, 7.01, 9.684], [1.749, 9.67, 12.132], [2.658, 0.114, 13.09], [0.644, 3.569, 8.791], [4.739, 2.2, 7.636], [10.146, 8.079, 6.508], [4.772, 8.794, 6.897], [6.434, 9.199, 11.778], [6.522, 4.073, 7.971], [7.016, 1.912, 6.359], [3.622, 9.763, 9.076], [6.17, 6.789, 8.018], [4.432, 1.129, 15.144], [5.922, 2.996, 6.88], [5.887, 7.631, 6.645], [7.74, 1.31, 10.384], [8.675, 8.676, 6.992], [8.014, 9.15, 19.821], [8.685, 10.321, 7.041], [1.207, 2.55, 11.056], [0.257, 4.085, 6.184], [2.465, 3.141, 6.808], [10.11, 1.242, 17.664], [2.119, 8.528, 7.326], [7.323, 1.287, 8.807], [10.026, 3.853, 7.637], [3.101, 0.407, 6.74], [5.366, 3.873, 5.62], [3.661, 5.533, 10.388], [0.922, 7.451, 7.389], [3.189, 6.331, 13.379], [6.907, 7.644, 15.338], [9.201, 5.213, 8.037], [9.829, 1.734, 14.245], [5.245, 5.232, 10.056], [3.167, 1.871, 7.488], [7.318, 8.254, 6.154], [9.612, 2.296, 26.205], [8.257, 9.3, 27.665], [3.006, 5.796, 27.675], [8.256, 5.796, 27.666], [9.624, 5.795, 26.198], [6.955, 4.044, 27.304], [9.624, 9.297, 26.196], [9.378, 5.83, 24.012], [2.672, 2.835, 13.919], [2.665, 9.094, 18.112], [1.71, 7.546, 27.305], [6.962, 7.547, 27.296], [9.622, 3.997, 22.169], [8.198, 0.56, 25.715], [5.807, 2.298, 27.733], [8.036, 0.442, 23.61], [8.12, 3.988, 23.635], [2.948, 4.038, 25.724], [4.822, 3.944, 16.695], [1.702, 0.548, 27.312], [4.61, 6.769, 17.219], [3.228, 0.79, 19.112], [3.429, 4.919, 19.568], [9.272, 9.291, 24.086], [5.35, 9.353, 22.419], [0.554, 2.296, 27.734], [5.477, 4.044, 25.92], [5.433, 2.191, 22.521], [2.844, 4.044, 23.509], [4.372, 5.796, 26.202], [0.228, 4.044, 25.922], [5.816, 5.801, 27.725], [8.371, 9.587, 17.21], [6.758, 1.658, 13.587], [2.961, 7.548, 25.72], [5.476, 0.55, 25.92], [4.36, 2.298, 26.211], [1.58, 9.34, 23.928], [0.183, 2.156, 22.297], [4.099, 9.413, 24.07], [5.818, 9.295, 27.726], [1.864, 3.665, 21.588], [5.487, 7.548, 25.908], [0.258, 9.83, 19.458], [6.955, 0.549, 27.304], [5.82, 6.158, 20.362], [4.372, 9.298, 26.204], [8.137, 7.678, 23.603], [2.998, 2.299, 27.693], [2.621, 7.714, 23.642], [8.199, 4.037, 25.716], [10.422, 5.873, 22.024], [0.565, 5.8, 27.729], [6.131, 3.867, 19.033], [3.006, 9.299, 27.676], [4.094, 2.319, 24.057], [0.228, 0.551, 25.921], [2.947, 0.56, 25.726], [5.318, 5.902, 22.377], [6.721, 7.728, 21.983], [1.704, 4.043, 27.311], [8.249, 2.298, 27.684], [1.597, 5.942, 23.214], [0.239, 7.547, 25.912], [1.319, 3.468, 19.018], [8.212, 7.548, 25.711], [2.595, 0.519, 23.655], [7.648, 7.245, 20.24], [2.096, 8.503, 21.483], [0.564, 9.294, 27.728], [4.05, 5.673, 24.092], [7.621, 1.56, 19.536], [3.308, 5.587, 11.956], [9.643, 7.199, 17.637], [7.506, 5.008, 15.615], [4.5, 1.098, 13.202], [10.114, 4.761, 16.174], [7.43, 5.394, 12.513], [1.225, 10.034, 15.981], [6.8, 9.27, 23.896], [7.269, 2.649, 11.185], [9.998, 9.697, 16.49], [0.415, 2.343, 15.284], [9.286, 0.59, 21.979], [3.571, 3.498, 15.358], [9.231, 7.463, 21.841], [4.472, 4.026, 22.168], [7.087, 3.47, 21.663], [6.576, 0.53, 22.1], [5.73, 9.667, 13.199], [7.147, 6.437, 18.244], [3.612, 5.452, 14.669], [9.161, 0.479, 15.002], [1.562, 2.373, 23.793], [3.348, 10.506, 17.023], [5.098, 3.437, 13.51], [1.006, 5.751, 20.361], [8.714, 5.532, 20.37], [10.019, 7.811, 15.122], [8.638, 6.108, 16.559], [2.016, 4.283, 16.636], [8.148, 3.614, 19.946], [7.083, 3.472, 13.143], [0.594, 8.953, 12.998], [5.169, 8.216, 15.225], [3.443, 8.884, 15.311], [5.313, 8.642, 10.752], [9.906, 2.259, 20.246], [5.182, 9.652, 16.874], [9.388, 2.22, 24.004], [6.9, 5.635, 23.521], [2.542, 1.796, 16.781], [1.503, 0.685, 21.785], [5.182, 5.436, 18.419], [6.829, 2.35, 23.922], [0.519, 3.101, 17.178], [4.034, 0.583, 22.138], [9.158, 0.325, 19.776], [2.65, 9.896, 20.358], [1.662, 6.752, 13.695]]}, "run_times": ["melt and quench of 2 cells with the learned potential PET-MAD, 64 runs (192 atoms): 3,184 to 7,906 s each on 4 vCPUs (AMD EPYC, Intel Xeon).", "r²SCAN relaxation, 128 runs (192 atoms): 1,016 to 10,690 s each on 16 vCPUs (AMD EPYC, Intel Xeon).", "HSE06 single point, 4 runs (192 atoms): 844 to 1,442 s each on 16 vCPUs (AMD EPYC)."]}